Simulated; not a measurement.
{"material": "Ru(0001) on B-ended ScB₂(11−21) (aluminium diboride structure)", "family": "metal films on borides", "design": {"metal": "Ru(0001)", "substrate": "ScB2(11-21):B"}, "interface": "Ru(0001) on B-ended ScB₂(11−21) (aluminium diboride structure)", "metal_structure": "hcp", "model": "A clean film on a clean face, at 0 K. It is strained to a common cell with at least six of its atoms to a layer, and never to a smaller one or a multiple of that, even where the two lattices match, so it usually meets the face at many different sites. The work of adhesion is the work to part them, or twice the metal's surface energy if that is less. The contact angle follows from it by the Young–Dupré equation.", "method": "r²SCAN+rVV10 with PAW at 450 eV, in the DFT code. The learned potential PET-MAD searched for the face's reconstruction and the film's placing, and DFT relaxed the lowest that it found, with the ceramic's lower half held and the film's outer layers rigid. There is no dipole correction. Each material's crystal and surface energy, and an insulator's band edges, were calculated once beforehand, and aren't among this design's timed runs.", "check_against_measurements": {"summary": "The work of adhesion was compared with published wetting, mostly read at second hand (Samsonov 1973, Passerone 2006 and 2007, and others). Nearly all is of liquid drops, whose works were divided by 0.78, the median ratio of the liquids' measured tensions to the calculated surface energies. On 18 pairs, changes were 1.21 J/m² off, against 1.36 for predicting none. All 18 were calculated to wet fully, though 13 were measured at over 90°, perhaps on oxidised faces. Each value is then twice the metal's surface energy, whatever the substrate. With one disputed pair, Cu on TiB₂, the method is no better than predicting no change. The height is unchecked. Those pairs are all on TiB₂, ZrB₂ and HfB₂, so the other borides are unchecked, as are films of Sb, Bi and compounds.", "properties": {"work of adhesion": {"bar": "missed, with an error in a change of 1.21 J/m² where at most 0.45 was allowed, and 55% of signs right where 80% were needed", "least_change_taken_as_resolved": "1.3 J/m²"}}}, "warnings": ["This face's ending names its highest atoms, or an ionic crystal's highest cation, which needn't make up its whole outer plane."], "work_of_adhesion_J_per_m2": 5.02, "work_to_part_J_per_m2": 5.02, "work_to_part_before_sides_relax_J_per_m2": 6.8, "work_to_part_by_PET_MAD_J_per_m2": 4.42, "given_back_as_sides_relax_J_per_m2": {"film": 0.41, "ceramic": 1.37}, "contact_angle_degrees": 57, "metal_surface_energy_J_per_m2": 3.24, "ceramic_surface_energy_mean_of_both_faces_J_per_m2": 3.21, "first_layer_above_highest_ceramic_atom_angstrom": 1.48, "first_layer_to_nearest_ceramic_atom": {"Ru–B": {"least_angstrom": 2.08, "mean_angstrom": 2.15, "film_atoms": 10, "film_atoms_near_the_least": 10, "near_means_within_angstrom": 0.35}, "Ru–Sc": {"least_angstrom": 2.62, "mean_angstrom": 2.9, "film_atoms": 10, "film_atoms_near_the_least": 6, "near_means_within_angstrom": 0.35}}, "in_the_top_angstrom_of_a_cell_of_the_bare_face": "2 B and 1 Sc", "area_angstrom2": 62.8, "film_principal_strains": [0.0099, -0.0112], "angle_as_laid_between_film_shortest_in_plane_bond_and_face_shortest_repeat_degrees": 19.5, "k_mesh": [5, 2, 1], "crystals": ["ScB₂ is indexed in P6/mmm, with a = 3.139 Å, c = 3.518 Å, as DFT relaxed it. It started from the Crystallography Open Database's entry 1510831, which PET-MAD relaxed first."], "structure_relaxed_by_PET_MAD": {"cell_angstrom": [[4.715, 0.0, 0.0], [-0.023, 13.328, 0.0], [0.0, 0.0, 26.896]], "elements": ["B", "B", "B", "B", "B", "B", "Sc", "Sc", "Sc", "B", "B", "B", "B", "B", "B", "Sc", "Sc", "Sc", "B", "B", "B", "B", "B", "B", "Sc", "Sc", "Sc", "B", "B", "B", "B", "B", "B", "Sc", "Sc", "Sc", "B", "B", "B", "B", "B", "B", "Sc", "Sc", "Sc", "B", "B", "B", "B", "B", "B", "Sc", "Sc", "Sc", "Ru", "Ru", "Ru", "Ru", "Ru", "Ru", "Ru", "Ru", "Ru", "Ru", "Ru", "Ru", "Ru", "Ru", "Ru", "Ru", "Ru", "Ru", "Ru", "Ru", "Ru", "Ru", "Ru", "Ru", "Ru", "Ru", "Ru", "Ru", "Ru", "Ru", "Ru", "Ru", "Ru", "Ru", "Ru", "Ru", "Ru", "Ru", "Ru", "Ru"], "positions_angstrom": [[3.677, 13.189, 13.382], [1.845, 4.006, 13.35], [-0.028, 6.763, 13.274], [2.024, 10.395, 13.507], [4.755, 1.33, 13.332], [2.891, 5.608, 13.372], [1.217, 12.605, 12.651], [4.198, 3.653, 12.62], [2.491, 8.066, 12.691], [2.436, 10.591, 11.872], [0.819, 1.688, 11.812], [3.775, 6.084, 11.827], [3.488, 12.094, 11.901], [1.82, 3.134, 11.823], [0.118, 7.547, 11.793], [4.74, 10.006, 11.366], [3.19, 1.131, 11.256], [1.475, 5.533, 11.269], [4.499, 12.401, 10.497], [2.865, 3.511, 10.47], [1.252, 7.949, 10.519], [2.356, 9.453, 10.529], [0.824, 0.559, 10.473], [3.897, 4.975, 10.468], [2.102, 11.859, 9.78], [0.509, 2.968, 9.74], [3.615, 7.411, 9.75], [3.379, 9.817, 9.064], [1.823, 0.932, 9.064], [0.244, 5.374, 9.064], [4.425, 11.298, 9.064], [2.868, 2.412, 9.064], [1.289, 6.855, 9.064], [1.04, 9.25, 8.363], [4.199, 0.364, 8.363], [2.619, 4.807, 8.363], [0.762, 11.668, 7.606], [3.921, 2.782, 7.606], [2.341, 7.225, 7.606], [1.804, 13.145, 7.607], [0.248, 4.26, 7.607], [3.383, 8.702, 7.607], [3.119, 11.11, 6.86], [1.563, 2.225, 6.86], [4.698, 6.668, 6.86], [4.503, 9.096, 6.289], [2.946, 0.211, 6.289], [1.367, 4.654, 6.289], [0.766, 10.481, 6.289], [3.925, 1.596, 6.289], [2.345, 6.038, 6.289], [0.547, 12.925, 5.5], [3.706, 4.04, 5.5], [2.126, 8.483, 5.5], [0.637, 0.148, 15.047], [3.036, -1.27, 14.989], [0.785, 2.791, 14.968], [3.074, 1.456, 14.713], [0.897, 5.491, 14.626], [3.138, 4.15, 15.045], [0.705, 8.172, 14.947], [3.221, 6.8, 15.059], [0.678, 10.794, 15.03], [3.102, 9.479, 15.065], [1.552, 1.486, 17.124], [3.843, 0.155, 17.101], [1.541, 4.154, 17.129], [3.916, 2.783, 17.097], [1.522, 6.804, 17.067], [3.947, 5.471, 17.154], [1.52, 9.47, 17.113], [3.928, 8.147, 17.181], [1.538, -1.19, 17.126], [3.867, 10.813, 17.186], [0.753, 0.145, 19.268], [3.113, -1.188, 19.268], [0.748, 2.81, 19.268], [3.108, 1.478, 19.268], [0.744, 5.476, 19.268], [3.103, 4.143, 19.268], [0.739, 8.142, 19.268], [3.099, 6.809, 19.268], [0.734, 10.807, 19.268], [3.094, 9.474, 19.268], [1.536, 1.478, 21.396], [3.896, 0.145, 21.396], [1.532, 4.143, 21.396], [3.891, 2.81, 21.396], [1.527, 6.809, 21.396], [3.887, 5.476, 21.396], [1.522, 9.474, 21.396], [3.882, 8.142, 21.396], [1.541, -1.188, 21.396], [3.877, 10.807, 21.396]]}, "structure_relaxed_by_DFT": {"cell_angstrom": [[4.715, 0.0, 0.0], [-0.023, 13.328, 0.0], [0.0, 0.0, 26.896]], "elements": ["B", "B", "B", "B", "B", "B", "Sc", "Sc", "Sc", "B", "B", "B", "B", "B", "B", "Sc", "Sc", "Sc", "B", "B", "B", "B", "B", "B", "Sc", "Sc", "Sc", "B", "B", "B", "B", "B", "B", "Sc", "Sc", "Sc", "B", "B", "B", "B", "B", "B", "Sc", "Sc", "Sc", "B", "B", "B", "B", "B", "B", "Sc", "Sc", "Sc", "Ru", "Ru", "Ru", "Ru", "Ru", "Ru", "Ru", "Ru", "Ru", "Ru", "Ru", "Ru", "Ru", "Ru", "Ru", "Ru", "Ru", "Ru", "Ru", "Ru", "Ru", "Ru", "Ru", "Ru", "Ru", "Ru", "Ru", "Ru", "Ru", "Ru", "Ru", "Ru", "Ru", "Ru", "Ru", "Ru", "Ru", "Ru", "Ru", "Ru"], "positions_angstrom": [[3.638, 13.183, 13.346], [1.828, 4.004, 13.349], [-0.079, 6.726, 13.306], [2.128, 10.451, 13.468], [4.722, 1.329, 13.316], [2.903, 5.632, 13.363], [1.197, 12.606, 12.659], [4.193, 3.646, 12.631], [2.498, 8.101, 12.698], [2.407, 10.604, 11.827], [0.794, 1.696, 11.802], [3.779, 6.081, 11.832], [3.444, 12.115, 11.865], [1.805, 3.152, 11.814], [0.108, 7.556, 11.823], [4.719, 10.005, 11.367], [3.179, 1.127, 11.252], [1.478, 5.538, 11.266], [4.491, 12.403, 10.483], [2.866, 3.518, 10.466], [1.258, 7.949, 10.521], [2.339, 9.454, 10.512], [0.814, 0.557, 10.468], [3.901, 4.979, 10.465], [2.099, 11.859, 9.776], [0.514, 2.961, 9.746], [3.62, 7.41, 9.769], [3.379, 9.817, 9.064], [1.823, 0.932, 9.064], [0.244, 5.374, 9.064], [4.425, 11.298, 9.064], [2.868, 2.412, 9.064], [1.289, 6.855, 9.064], [1.04, 9.25, 8.363], [4.199, 0.364, 8.363], [2.619, 4.807, 8.363], [0.762, 11.668, 7.606], [3.921, 2.782, 7.606], [2.341, 7.225, 7.606], [1.804, 13.145, 7.607], [0.248, 4.26, 7.607], [3.383, 8.702, 7.607], [3.119, 11.11, 6.86], [1.563, 2.225, 6.86], [4.698, 6.668, 6.86], [4.503, 9.096, 6.289], [2.946, 0.211, 6.289], [1.367, 4.654, 6.289], [0.766, 10.481, 6.289], [3.925, 1.596, 6.289], [2.345, 6.038, 6.289], [0.547, 12.925, 5.5], [3.706, 4.04, 5.5], [2.126, 8.483, 5.5], [0.666, 0.163, 15.061], [3.061, -1.27, 14.985], [0.796, 2.773, 14.944], [3.095, 1.445, 14.753], [0.891, 5.494, 14.666], [3.136, 4.143, 15.042], [0.682, 8.169, 14.932], [3.214, 6.798, 15.07], [0.72, 10.774, 15.013], [3.115, 9.497, 15.06], [1.572, 1.468, 17.119], [3.876, 0.136, 17.133], [1.551, 4.132, 17.144], [3.929, 2.782, 17.101], [1.533, 6.799, 17.081], [3.955, 5.456, 17.147], [1.542, 9.451, 17.117], [3.936, 8.141, 17.169], [1.548, -1.195, 17.125], [3.897, 10.794, 17.176], [0.771, 0.132, 19.227], [3.131, -1.201, 19.227], [0.766, 2.798, 19.227], [3.126, 1.465, 19.227], [0.762, 5.463, 19.227], [3.121, 4.13, 19.227], [0.757, 8.129, 19.227], [3.117, 6.796, 19.227], [0.752, 10.794, 19.227], [3.112, 9.461, 19.227], [1.554, 1.465, 21.354], [3.914, 0.132, 21.354], [1.55, 4.13, 21.354], [3.91, 2.798, 21.354], [1.545, 6.796, 21.354], [3.905, 5.463, 21.354], [1.54, 9.461, 21.354], [3.9, 8.129, 21.354], [1.559, -1.201, 21.354], [3.896, 10.794, 21.354]]}, "run_times": ["search of a film's placings with PET-MAD (94 atoms): 92 s on 16 vCPUs (AMD EPYC).", "r²SCAN+rVV10 relaxation of a slab, 5 runs (40 to 94 atoms): 43 to 328 s each on 16 vCPUs (AMD EPYC, Intel Xeon)."]}